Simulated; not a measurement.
{"formula": "Fe(C6H3O2NBr)2·2H2O", "space_group": "P2_1/c", "property": "a calculation that gave no result", "of": {"calculation": "magnetocrystalline anisotropy", "settings": {"functional": "r2SCAN", "self-consistent": false}}, "method": {"name": "magnetocrystalline anisotropy, for the crystal as relaxed in r²SCAN+rVV10", "program": "dft"}, "notes": ["The remaining notes are on the crystal's structure and ground state.", "Without a U, the gap in r²SCAN+rVV10 of a compound with moments on an open d shell can be several times too narrow.", "r²SCAN+rVV10 can choose the wrong magnetic order, or give one to a crystal that really has none."], "caution": "The crystal's structure or ground state is in some doubt; see the notes after the results.", "structure": {"cell": {"a": 10.179, "b": 9.935, "c": 6.927, "beta": 96.14}, "sites": [["N", "4e", 0.1485, 0.1502, 0.9843], ["H", "4e", 0.0139, 0.2068, 0.3736], ["H", "4e", 0.1611, 0.7296, 0.4607], ["H", "4e", 0.1687, 0.6243, 0.2877], ["H", "4e", 0.2994, 0.0204, 0.0851], ["H", "4e", 0.3947, 0.057, 0.6017], ["Fe", "2a", 0, 0, 0], ["C", "4e", 0.1138, 0.2227, 0.4398], ["C", "4e", 0.1533, 0.5262, 0.9328], ["C", "4e", 0.1989, 0.1146, 0.4796], ["C", "4e", 0.2735, 0.125, 0.0575], ["C", "4e", 0.3268, 0.1393, 0.5655], ["C", "4e", 0.3642, 0.2278, 0.0976], ["O", "4e", 0.0696, 0.5459, 0.7881], ["O", "4e", 0.1407, 0.6355, 0.4178], ["O", "4e", 0.2016, 0.6186, 0.0438], ["Br", "4e", 0.4623, 0.6838, 0.2976]], "relaxed_in": "r²SCAN+rVV10", "starting_structure": "a measured one from the Crystallography Open Database"}, "ground_state": {"method": "r²SCAN+rVV10", "program": "dft", "energy_above_hull_meV_per_atom": 238, "magnetic_order": "ferromagnetic", "kind_of_order_is_decided_in_this_method": false}, "notes_on_the_results": {"notes": ["The anisotropy is not settled, since second variation comes out unstable, and self-consistent runs alone aren't made for an order of so low a symmetry. The finest k-mesh has 24 points, with a smearing of 0.05 eV. An unstable response may be the method's fault, or the calculated collinear order may be no minimum.", "The remaining notes are on the crystal's structure and ground state.", "Its volume ends 5% smaller than in the measured structure from which it began. The calculation leaves out thermal and zero-point expansion.", "The magnetic order is undecided, since the lowest states are too close to rank with confidence."]}, "run_times": {"this_calculation": ["r²SCAN single point with force-theorem magnetic anisotropy, stopped by an error, 3 runs (66 atoms, 24 k-points, spin-polarised): 3.1 to 5.6 min each on 16 vCPUs (AMD EPYC), summing to 13 min.", "r²SCAN single point (66 atoms, 24 k-points, spin-polarised): 2.5 min on 16 vCPUs (AMD EPYC).", "pymatgen, Ewald sums of magnetic dipoles: 1 s on 4 vCPUs (Intel Xeon).", "Together these used 4.2 vCPU-hours."]}}